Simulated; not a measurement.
{"formula": "SnTe2", "space_group": "I4/mmm", "property": "orbital make-up of the electronic states", "method": {"name": "r²SCAN+rVV10, with Löwdin's projections of the states", "program": "our DFT code", "known_error": "In our tests on 61 crystals, our DFT code and VASP agreed within 0.05 eV on a centre and 1 point on a share nine times in ten, but another choice of orbitals often changes a share by 10 to 60% of itself, and typically moves a centre by 0.1 eV, or by 0.3 for an early metal's d and 0.7 for a metal's p."}, "notes": ["Our DFT code projects the states on free atoms' orbitals, made orthogonal by Löwdin's method, and our own script averages over energy, so counts and shares are approximate.", "A shell's centre is the mean energy of the middle 80% of its filled states, over all its element's atoms, and its marks are the means around their 10% and 90% points. Its count includes its share of the bonds, so a formally empty shell has one too.", "Energies are from the Fermi level, and states are counted down to −17 eV. A shell may have gaps between its marks, so its centre is a mean and needn't be a level. Weight in a distant band can pull a mark far out, and the centre too.", "Densities of states are of both spins, and are converged to about 5%, except beside narrow peaks and in dips. Those at the Fermi level are averaged over about 0.1 eV, so beside a steep edge they take in its tail.", "The rest of the states lies in shells that aren't named, such as most elements' outer s, or in no orbital, as between the atoms.", "These states are calculated without spin–orbit coupling, which would split Sn 5p and Te 5p."], "values": {"filled_shells": {"Sn 5s": {"electrons_per_atom": 1.8, "centre_eV": -5.95, "lower_mark_eV": -9.1, "upper_mark_eV": -0.9}, "Sn 5p": {"electrons_per_atom": 2.0, "centre_eV": null, "lower_mark_eV": null, "upper_mark_eV": -1.0}, "Te 5s": {"electrons_per_atom": 1.9, "centre_eV": -11.03, "lower_mark_eV": -12.5, "upper_mark_eV": -6.7}, "Te 5p": {"electrons_per_atom": 4.2, "centre_eV": -2.54, "lower_mark_eV": -6.0, "upper_mark_eV": -0.5}}, "states_at_the_fermi_level_per_eV_per_atom": 0.63, "mean_states_per_eV_per_atom_in_ranges_from_the_fermi_level": {"−1.5 to 0 eV": 0.74, "−0.3 to 0 eV": 0.67, "0 to 0.3 eV": 0.45, "0 to 1.5 eV": 0.22}, "shares_at_the_fermi_level_percent": {"Te 5p": 76, "Sn 5s": 12, "Sn 5p": 8, "Te 5s": 2, "the rest": 2}, "states_at_the_fermi_level_per_eV_per_atom_of_its_element": {"Sn 5s": 0.23, "Sn 5p": 0.15, "Te 5s": 0.019, "Te 5p": 0.71}}, "structure": {"cell": {"a": 4.364, "c": 19.792}, "sites": [["Sn", "4e", 0, 0, 0.1633], ["Te", "4c", 0, 0.5, 0], ["Te", "4e", 0, 0, 0.3139]], "relaxed_in": "r²SCAN+rVV10", "starting_structure": "a calculated one from the Alexandria database"}, "ground_state": {"method": "r²SCAN+rVV10", "program": "our DFT code", "energy_above_hull_meV_per_atom": 79, "magnetic_order": "none"}, "notes_on_the_results": {"notes": ["Part of Sn 5p lies far down, among the s bands, which pull its lower mark down to −10.7 eV, and can pull its centre too, which comes out at −3.56 eV, so neither is given as a value.", "Within 1.5 eV of the Fermi level the density of states, per eV and atom and averaged over about 0.1 eV, is highest (0.89) at −1.20 eV. Within 1.5 eV of the Fermi level it is lowest (0.13) at +0.80 eV.", "The remaining notes are on the crystal's structure and ground state.", "Another structure of this formula, one built by analogy with a form of SnS₂, in space group P6_3mc, lies 36 meV per atom below the crystal."]}, "run_times": {"this_property": ["Our DFT code, r²SCAN+rVV10 single point with density of states (6 atoms, 8×8×8 k-mesh, 16×16×16 k-mesh for the density of states): 21 s on 16 vCPUs (AMD EPYC)."]}}